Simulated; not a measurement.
{"formula": "CsAuI2", "space_group": "C2/m", "property": "electric field gradients and quadrupole couplings", "method": {"name": "r²SCAN+rVV10", "program": "dft", "known_error": "These runs use's own PAW data, which differ from the ground state's."}, "notes": ["The gradients are for atoms at rest. Vzz is the tensor's principal value of largest size. A coupling is the size of eQVzz/h, for the isotope's tabulated quadrupole moment Q (Stone, IAEA, INDC(NDS)-0833, 2021).", "Spin–orbit coupling is left out, which can move the gradients at and beside Au and I. In our tests it moved some heavy elements' by next to nothing, and Bi's in Bi₂Se₃ by over half.", "The remaining notes are on the crystal's structure and ground state.", "In our tests on compounds of Rh, Ir, Pd, Pt or Au with oxygen or a halogen, the gap in r²SCAN+rVV10 was typically 30 to 50% narrower than HSE06's, which may itself be too wide.", "With spin–orbit coupling a gap in r²SCAN+rVV10 is usually too narrow, so it needn't be nearer the real one than the gap without."], "caution": "The crystal's structure or ground state is in some doubt; see the notes after the results.", "structure": {"cell": {"a": 6.845, "b": 6.68, "c": 7.795, "beta": 110.47}, "sites": [["Cs", "2a", 0, 0, 0], ["Au", "2c", 0, 0, 0.5], ["I", "4i", 0.3789, 0, 0.7221]], "relaxed_in": "r²SCAN+rVV10", "starting_structure": "a calculated one from the Alexandria database"}, "values": {"sites": {"Cs": {"Vzz_1e21_V_per_m2": 5.02, "asymmetry": 0.46, "isotope": "133Cs", "quadrupole_coupling_size_MHz": 0.416, "highest_NQR_line_MHz": 0.087}, "Au": {"Vzz_1e21_V_per_m2": -38.0, "asymmetry": 0.28, "Vzz_axis": "towards a neighbouring I", "isotope": "197Au", "quadrupole_coupling_size_MHz": 502, "highest_NQR_line_MHz": 254}, "I": {"Vzz_1e21_V_per_m2": 51.2, "asymmetry": 0.06, "isotope": "127I", "quadrupole_coupling_size_MHz": 851, "highest_NQR_line_MHz": 255}}}, "ground_state": {"method": "r²SCAN+rVV10", "program": "dft", "energy_above_hull_meV_per_atom": 97, "magnetic_order": "none"}, "notes_on_the_results": {"notes": ["By Löwdin's projections in the DFT code, Au's d orbitals hold 9.79 electrons, and dxy + dx²−y² − (dxz + dyz)/2 − dz² is +0.17, with z along the axis of Vzz. These counts move charge from anions to cations, so they compare only between sites with like neighbours, and to about 0.03 electron. A positive imbalance makes Vzz more positive, but uneven p orbitals, which aren't counted, often outweigh it.", "The gradient at Au is less sure than the known error says. Those of linear gold(I) were 11 to 38% too small, and those of square-planar gold(III) up to 1.9 mm/s off, most of all where the measured one is near zero.", "The remaining notes are on the crystal's structure and ground state.", "The crystal's relaxation moved far from the starting structure.", "Another structure of this formula, one from Alexandria in space group P3_121, lies 8 meV per atom below the crystal."]}, "run_times": {"this_property": ["r²SCAN+rVV10 single point with electric field gradients (4 atoms, 243 k-points): 24 s on 4 vCPUs (Intel Xeon).", "r²SCAN+rVV10 single point (4 atoms, 243 k-points): 22 s on 4 vCPUs (Intel Xeon).", "Together these used 3.1 vCPU-minutes."]}}